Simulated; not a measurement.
{"formula": "Y4Pt3Ga16", "space_group": "P4/mmm", "property": "plasma frequency and Fermi velocity", "method": {"name": "r²SCAN", "program": "The DFT code and BoltzTraP2 26.3.1", "known_error": "In our tests on 28 metals, its plasma frequencies missed the measured ones by 13% in the median and were mostly too high, most of all in the magnets Fe and FeSn, at 1.7 and 2.6 times the measured."}, "notes": ["BoltzTraP2 interpolated the bands from 2277 irreducible k-points. The sums over the Fermi surface are at 300 K, without spin–orbit coupling. The plasma frequency is Drude's, unscreened. All electrons are taken to have one mean free path λ, which isn't calculated. Correlations that make electrons heavier are left out."], "structure": {"cell": {"a": 6.168, "c": 11.016}, "sites": [["Y", "4i", 0, 0.5, 0.1915], ["Pt", "1a", 0, 0, 0], ["Pt", "2e", 0, 0.5, 0.5], ["Ga", "2g", 0, 0, 0.2324], ["Ga", "2h", 0.5, 0.5, 0.2015], ["Ga", "4j", 0.2915, 0.2915, 0], ["Ga", "8r", 0.2528, 0.2528, 0.3762]], "relaxed_in": "r²SCAN", "starting_structure": "a calculated one from the Alexandria database"}, "values": {"plasma_frequency_eV": 3.37, "rms_fermi_velocity_1e5_m_per_s": 5.95, "resistivity_times_mean_free_path_1e-16_ohm_m2": 27.4, "lowest_plasma_frequency_eV": 2.15, "highest_plasma_frequency_eV": 3.84, "resistivity_times_mean_free_path_along_best_axis_1e-16_ohm_m2": 21.6, "resistivity_times_mean_free_path_along_worst_axis_1e-16_ohm_m2": 58.8}, "ground_state": {"method": "r²SCAN", "program": "dft", "energy_above_hull_meV_per_atom": 0, "magnetic_order": "none"}, "notes_on_the_results": {"notes": ["The plasma frequency is 3.84 eV in the ab plane and 2.15 along c, with a root mean square of 3.37. On their own k-mesh, these sums have 0.22 states per eV and atom at the Fermi level.", "The resistivity times λ is 21.6 × 10⁻¹⁶ Ω m² in the ab plane and 58.8 along c, with a harmonic mean of 27.4."]}, "run_times": {"this_property": ["r²SCAN single point with band energies, 12 runs (23 atoms, 128 k-points): from 20 s (bands at 30 k-points) to 6.8 min (bands at 1,139 k-points) on 16 vCPUs (Intel Xeon), summing to 28 min.", "BoltzTraP2, band interpolation and Boltzmann transport, 6 runs (23 atoms, 6 bands): from 3 s (30 irreducible k-points) to 34 s (2,277 irreducible k-points) on 4 vCPUs (AMD EPYC), summing to 52 s.", "Together these used 7.7 vCPU-hours."]}}